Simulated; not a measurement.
{"formula": "Ti4VGe3", "space_group": "I4/mcm", "property": "magnetic moments under pressure", "method": {"name": "r²SCAN, from cells of slightly less and more volume with the shape and atoms relaxed, at 0 K", "program": "dft", "known_error": "In our tests of r²SCAN on three strongly magnetic metals, the net moment's fall with pressure was within 12% of the measured one in two of them, but three times too small in YFe₂, and in 29 crystals whose d ln m/d ln V was 1 or more, another meta-GGA found no magnetic order in half, and typically differed by a factor of two in the rest."}, "caution": "The crystal's structure or ground state is in some doubt; see the notes after the results.", "structure": {"cell": {"a": 9.916, "c": 5.014}, "sites": [["Ti", "16k", 0.0802, 0.222, 0], ["V", "4b", 0, 0.5, 0.25], ["Ge", "4a", 0, 0, 0.25], ["Ge", "8h", 0.1584, 0.6584, 0]], "relaxed_in": "r²SCAN", "starting_structure": "a calculated one from the Alexandria database"}, "values": {"log_moment_slope_with_log_volume": 6.08, "hydrostatic_bulk_modulus_GPa": 144}, "ground_state": {"method": "r²SCAN", "program": "dft", "energy_above_hull_meV_per_atom": 20, "magnetic_order": "antiferromagnetic"}, "notes_on_the_results": {"notes": ["With 2% less and more volume (steps of 0.02 in ln V), and the shape and atoms relaxed, in the same magnetic order, the pressure changes by +3.01 and −2.76 GPa, which is a bulk modulus of 144 GPa. Each 1% of volume changes a by 0.30% and c by 0.40%.", "The integral of the spin density's size, which is 0.17 μB per atom, changes by −12.26% when squeezed and by +12.07% when stretched, so d ln m/d ln V is 6.08.", "The remaining notes are on the crystal's structure and ground state.", "Only some starts reach its moments, and DFT often gives such a metal moments that the real one lacks, so this one's may not be real."]}, "run_times": {"this_property": ["r²SCAN relaxation in a fixed cell, 5 runs (32 atoms, 180 k-points, spin-polarised): from 49 s (1 step) to 3.3 min (2 steps) on 16 vCPUs, summing to 9.2 min."]}}